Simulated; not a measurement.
{"formula": "Ba3SrSi2", "space_group": "Pmc2_1", "property": "lattice thermal conductivity", "of": {"temperature_K": 600}, "method": {"name": "the phonons' Boltzmann equation with three-phonon, four-phonon and isotope scattering, and wave-like tunnelling between branches, on forces from r²SCAN", "program": "The DFT code, phono3py 4.13 and FourPhonon 1.3, with our own scripts for the force constants", "known_error": "In our test of r²SCAN near 300 K on 7 crystals with such strongly damped phonons, it was typically a factor of 1.4 from the measured value, and mostly too low."}, "notes": ["Ba and Sr are ordered here on sites with like surroundings, over which a real sample may mix them at random. The conductivity is the ordered model's. Scattering by disorder is left out, so the disordered alloy's may be several times lower, above all where it mixes unlike masses.", "The conductivity is a mean over directions, for the perfect lattice as it is at 0 K, whether or not that survives to this temperature.", "The force constants were fitted to the forces in 118 randomly displaced supercells, with Born charges found by perturbation theory with r²SCAN.", "The strongest bonds set the cubic forces' share, which says little of a loosely held atom.", "The carriers' medians are weighted by the heat that each mode carries, and that of the free path needn't be the product of the other two. These medians follow whichever modes still carry the heat, so more scattering can raise them.", "Branches are counted from the lowest at each wavevector.", "The phonons' mesh has 637 wavevectors, and a listed mode's share of the heat is that of all its equivalent wavevectors together. The modes nearest Γ also stand for the longer waves that the mesh misses, so their shares, and those of the lowest frequencies, depend on the mesh. The four-phonon rates are sampled at random, so the lifetime and share of a mode that is scattered mostly that way can be far off.", "Tunnelling between branches is in the conductivity, and is left out of the shares of the heat and of the medians.", "An element's sites are numbered in the order in which the structure lists them.", "Wavevectors q are in the reciprocal axes of the conventional cell."], "caution": "Some of these results are doubtful; see the notes after them.", "values": {"conductivity_W_per_m_K": 0.52, "conductivity_by_axis_W_per_m_K": {"a": 0.53, "b": 0.49, "c": 0.53}, "isotopically_pure_conductivity_W_per_m_K": 0.52, "conductivity_in_100_nm_grains_W_per_m_K": 0.46, "conductivity_by_axis_within_one_100_nm_grain_W_per_m_K": {"a": 0.47, "b": 0.44, "c": 0.48}, "frequency_below_which_heat_is_carried_in_100_nm_grains_cm-1": {"50%": 30, "90%": 87}, "percent_of_heat_by_the_lowest_three_branches_in_100_nm_grains": 61, "lattice_thermal_diffusivity_mm2_per_s": 0.47, "isochoric_heat_capacity_MJ_per_m3_K": 1.1, "heat_carriers": {"median_free_path_nm": 8.3, "median_speed_km_per_s": 1.5, "median_lifetime_ps": 4.5, "percent_of_heat_capacity_that_carries_half_the_heat": 0.85}, "frequency_below_which_heat_is_carried_cm-1": {"50%": 26, "90%": 82}, "percent_of_heat_by_frequency_cm-1": {"0 to 20": 37, "20 to 40": 33, "40 to 60": 11, "60 to 80": 8, "80 to 100": 5, "100 to 120": 2, "over 120": 3}, "percent_of_heat_by_branch": {"1": 17, "2": 25, "3": 25, "4": 5, "5": 4, "6": 2, "7 to 36": 22}, "modes_that_carry_the_most_heat": [{"branch": 3, "at": "q = (1/13, 0, 0)", "equivalent_wavevectors": 2, "frequency_cm-1": 15, "speed_km_per_s": 3.1, "lifetime_ps": 26, "percent_of_heat": 3.5}, {"branch": 3, "at": "q = (0, 1/7, 0)", "equivalent_wavevectors": 2, "frequency_cm-1": 15, "speed_km_per_s": 3.2, "lifetime_ps": 24, "percent_of_heat": 3.3}, {"branch": 3, "at": "q = (1/13, 1/7, 1/7)", "equivalent_wavevectors": 8, "frequency_cm-1": 27, "speed_km_per_s": 2.8, "lifetime_ps": 6.4, "percent_of_heat": 2.4}, {"branch": 3, "at": "q = (0, 1/7, 1/7)", "equivalent_wavevectors": 4, "frequency_cm-1": 23, "speed_km_per_s": 2.9, "lifetime_ps": 9.2, "percent_of_heat": 2.1}, {"branch": 2, "at": "q = (1/13, 0, 0)", "equivalent_wavevectors": 2, "frequency_cm-1": 10, "speed_km_per_s": 2.0, "lifetime_ps": 36, "percent_of_heat": 2.1}, {"branch": 3, "at": "q = (1/13, 0, 1/7)", "equivalent_wavevectors": 4, "frequency_cm-1": 24, "speed_km_per_s": 3.1, "lifetime_ps": 7.9, "percent_of_heat": 2.1}, {"branch": 2, "at": "q = (0, 0, 1/7)", "equivalent_wavevectors": 2, "frequency_cm-1": 12, "speed_km_per_s": 2.0, "lifetime_ps": 27, "percent_of_heat": 2.0}, {"branch": 3, "at": "q = (1/13, 1/7, 0)", "equivalent_wavevectors": 4, "frequency_cm-1": 20, "speed_km_per_s": 2.9, "lifetime_ps": 10, "percent_of_heat": 2.0}], "heat_capacity_weighted_anharmonic_linewidth_percent_of_frequency": 7.1, "cubic_forces_at_classical_thermal_displacements_percent_of_harmonic": 27, "four_phonon_percent_of_heat_carrying_phonons_scattering": 16, "tunnelling_percent_of_conductivity": 33}, "structure": {"cell": {"a": 5.372, "b": 10.114, "c": 8.278}, "sites": [["Ba", "2a", 0, 0.0798, 0], ["Ba", "2a", 0, 0.3345, 0.3673], ["Ba", "2b", 0.5, 0.1685, 0.6642], ["Sr", "2b", 0.5, 0.4166, 0.0308], ["Si", "2a", 0, 0.3514, 0.7741], ["Si", "2b", 0.5, 0.1528, 0.2586]], "relaxed_in": "r²SCAN", "starting_structure": "a calculated one from the Alexandria database"}, "ground_state": {"method": "r²SCAN", "program": "dft", "energy_above_hull_meV_per_atom": 34, "magnetic_order": "none"}, "notes_on_the_results": {"notes": ["The conductivity would be 14% higher without four-phonon scattering, and unchanged in the relaxation-time approximation.", "Our own correction for the longest sound waves, which phono3py's mesh samples poorly, gives 9% of the conductivity.", "The grains' walls are taken to scatter every phonon. The conductivity in grains includes 0.17 W/(m K) of tunnelling, which was calculated again with the walls' scattering added to the modes' widths. The values by axis within one grain include tunnelling.", "Tunnelling isn't calculated again for the mean values without four-phonon scattering and with one isotope of each element, but is held at 0.17 W/(m K).", "By the fitted force constants, the lowest optical mode at Γ is 38 cm⁻¹, moving the atoms mostly along a, with 68% of its kinetic energy on Ba (49% on Ba1 and 11% on Ba3), 21% on Sr and 11% on Si; and the lowest mode of the waves that double the cell, at q = (0, 1/2, 0), is 20 cm⁻¹, moving the atoms mostly along a, with 77% of its kinetic energy on Ba (37% on Ba1 and 35% on Ba3), 13% on Sr and 11% on Si. Under 40 cm⁻¹ the fit can be off by tens of cm⁻¹, and can hide a weak instability. A mode can be low because its atoms are heavy, so these shares needn't show which atom is held most loosely.", "At 600 K its phonons are strongly damped. Heat then also shifts their frequencies, which is left out, and can change the value by a third or more.", "A separate calculation of its harmonic spectrum, by frozen waves, found no imaginary mode at its own wavevectors.", "The remaining notes are on the crystal's structure and ground state.", "In r²SCAN, a gap as narrow as this crystal's is often half the real one, or less."]}, "run_times": {"this_property": ["Drawing of randomly displaced supercells: 2 s on 4 vCPUs (AMD EPYC).", "r²SCAN single point, 122 runs: from 15 s (36 atoms, 15 k-points) to 1.7 min (60 atoms, 40 k-points) on 16 vCPUs, summing to 67 min.", "r²SCAN DFPT permittivity and Born charges with their ground state (12 atoms, 90 k-points, 350-point k-mesh for the density and further k-points of its own for the field's response): 3.7 min on 16 vCPUs (AMD EPYC).", "phono3py and FourPhonon, phonon Boltzmann transport with three-phonon scattering and randomly sampled four-phonon processes, after a fit of force constants to given forces (12 atoms, 637 three-phonon q-points): 3.1 min on 16 vCPUs (AMD EPYC).", "Together these used 20 vCPU-hours."]}}